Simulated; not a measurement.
{"formula": "CsCdAsSe3", "space_group": "P2_1/c", "property": "effective masses", "method": {"name": "r²SCAN+rVV10 without spin–orbit coupling or phonons, as the bare bands' conductivity masses, averaged over each edge's carriers at 300 K", "program": "The DFT code and BoltzTraP2 26.3.1", "known_error": "In our tests against HSE06 with spin–orbit coupling, r²SCAN's mean masses were 8% off for the electrons of 12 semiconductors and 13% off for the holes of nine, which were mostly too light."}, "notes": ["A carrier's mass is the harmonic mean over directions.", "The distance to the next band is the least at one k-point, among the states within 0.1 eV of the edge.", "The remaining notes are on the crystal's structure and ground state.", "The gap in r²SCAN+rVV10 is typically 20 to 30% too narrow, by our tests."], "structure": {"cell": {"a": 10.377, "b": 6.886, "c": 14.674, "beta": 132.18}, "sites": [["Cs", "4e", 0.1169, 0.207, 0.1818], ["Cd", "4e", 0.4818, 0.1714, 0.1425], ["As", "4e", 0.4027, 0.6441, 0.0321], ["Se", "4e", 0.2085, 0.1148, 0.4719], ["Se", "4e", 0.2535, 0.6848, 0.3446], ["Se", "4e", 0.3387, 0.6533, 0.6341]], "relaxed_in": "r²SCAN+rVV10", "starting_structure": "a measured one from the Crystallography Open Database"}, "values": {"electron_mass_mₑ": 2.1, "electron_masses_by_direction_mₑ": {"at 9° from c": 1.2, "along b": 2.4, "at 9° from the normal to the bc plane": 4.9}, "electron_density_of_states_mass_mₑ": 5.3, "effective_density_of_conduction_states_at_300_K_per_cm3": 3e+20, "conduction_bottom_at": "Γ", "distance_to_the_next_conduction_band_eV": 0.0, "hole_mass_mₑ": 2.2, "hole_masses_by_direction_mₑ": {"at 5° from the normal to the ab plane": 1.2, "at 5° from a": 3.3, "along b": 4.9}, "hole_density_of_states_mass_mₑ": 3.9, "effective_density_of_valence_states_at_300_K_per_cm3": 1.9e+20, "valence_top_at": "Γ", "distance_to_the_next_valence_band_eV": 0.0}, "ground_state": {"method": "r²SCAN+rVV10", "program": "dft", "energy_above_hull_meV_per_atom": 0, "magnetic_order": "none"}, "run_times": {"this_property": ["r²SCAN+rVV10 single point with band energies, 7 runs (24 atoms, 18 k-points): from 9 s (bands at 1 k-point) to 2.7 min (bands at 320 k-points) on 16 vCPUs (AMD EPYC), summing to 9.6 min.", "BoltzTraP2, band interpolation and Boltzmann transport (24 atoms, 12 bands, 568 irreducible k-points): 11 s on 4 vCPUs (AMD EPYC).", "Together these used 2.6 vCPU-hours."]}}